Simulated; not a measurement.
{"formula": "Na3PaTi2S6", "space_group": "C2/m", "property": "Bader charges", "method": {"name": "r²SCAN, with Bader's analysis of the density", "program": "our DFT code", "known_error": "In our tests on over 100 crystals, our DFT code's and VASP's mean charges of an element differed by 0.01 e in the median, and by about 0.3 e at most, in perchlorates, where our DFT code's match a calculation with all the electrons."}, "notes": ["A Bader charge is not an oxidation state: in a salt it's usually smaller, and in an alloy it also counts how the atoms share the space.", "Our own script averages the atoms' charges, and gives any maximum of the density on a bond between two like atoms of a non-metal or metalloid to those atoms.", "The values leave out spin–orbit coupling.", "The remaining notes are on the crystal's structure and ground state.", "Few compounds of Pa have been made, so a missing competing phase is likelier than usual.", "A partly filled 5f shell has several states in r²SCAN, and a calculation can end in one that is up to 0.1 eV per atom above the lowest, with another gap and another ranking of the magnetic orders.", "r²SCAN puts the filled 5f levels of protactinium too high and the empty ones too low, so the real gap may be much wider than r²SCAN's.", "r²SCAN can choose the wrong magnetic order, or give one to a crystal that really has none."], "caution": "The crystal's structure or ground state is in some doubt; see the notes after the results.", "structure": {"cell": {"a": 6.474, "b": 11.195, "c": 6.998, "beta": 107.85}, "sites": [["Na", "2a", 0, 0, 0], ["Na", "4g", 0, 0.3356, 0], ["Pa", "2d", 0, 0.5, 0.5], ["Ti", "4h", 0, 0.17, 0.5], ["S", "4i", 0.2262, 0, 0.7191], ["S", "8j", 0.2517, 0.1736, 0.2796]], "relaxed_in": "r²SCAN", "starting_structure": "a calculated one from the Alexandria database"}, "values": {"mean_charges_e": {"Na": 0.86, "Pa": 2.23, "Ti": 1.58, "S": -1.33}, "mean_basin_volumes_Å3": {"Na": 9.0, "Pa": 19.0, "Ti": 10.8, "S": 29.0}}, "ground_state": {"method": "r²SCAN", "program": "our DFT code", "energy_above_hull_meV_per_atom": 19, "magnetic_order": "antiferromagnetic"}, "notes_on_the_results": {"notes": ["The remaining notes are on the crystal's structure and ground state.", "The ground state's moments on protactinium are the spins alone, without the orbital moments that spin–orbit coupling brings. The real moments on protactinium, and their order, may be quite different, or they may vanish.", "In its magnetic order, a distortion strains the crystal by up to 0.3% and shifts atoms by up to 0.06 Å, which is averaged out in the structure that is given."]}, "run_times": {"this_property": ["Our DFT code, r²SCAN single point with Bader charges (24 atoms, 256 k-points, spin-polarised): 5.8 min on 16 vCPUs (Intel Xeon)."]}}